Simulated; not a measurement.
{"conductor": "Rh (fcc)", "boundary": "Σ5 (210)[001] symmetric tilt boundary", "disorientation_deg": 36.9, "guest": "S", "series": ["The resistance that guests add to the Σ5 (210)[001] symmetric tilt boundary of Rh (fcc)", "The resistance that S adds to conductors' grain boundaries"], "method": "Landauer transmission at zero bias between two semi-infinite perfect crystals, from plane-wave PAW DFT in our DFT code, in r²SCAN, PBEsol and LAK (the meta-GGA of Lebeda, Aschebrock and Kümmel), all on one structure. The junction's potential comes from a slab of 60 atoms, with about 15 Å or more of each crystal, k-points that span 38 Å or more, a Gaussian smearing of 0.1 eV and no search for lower electronic states. Each crystal's potential comes from a bulk run of its own. The plane waves fade out smoothly around 450 eV in r²SCAN, 360 eV in PBEsol and 570 eV in LAK. The conductance per area, G, is averaged over the electrons' energies at 300 K, with the atoms at rest, and is summed over 666 inequivalent k-points in r²SCAN, which the program refined. With G₁ and G₂ the perfect crystals' ballistic conductances, the specific resistance is 1/G − (1/G₁ + 1/G₂)/2, a formula that takes the arriving electrons' directions to be randomised. 1 fΩ m² is 10⁻¹⁵ Ω m². Those sizes and methods are of the cell with 6.19 guests per nm². The clean boundary has the same cutoffs, in its own repeat.", "structure_found_by": "The clean boundary is flat, ordered and at 0 K. 1,798 trials on interatomic potentials, ranked by the learned potential PET-MAD, proposed its forms. r²SCAN relaxed the best in a periodic bicrystal, whose boundaries are about 13 Å apart, and this is the lowest that ended soundly, or the simplest that ties with it. It was then set between two perfect crystals at r²SCAN's lattice, which were held at the offset of that bicrystal's grains, and r²SCAN relaxed the 20 Å between them again, in a slab with about 7 Å or more of each. At 1.24 guests per nm², a learned potential proposed the guest's sites, r²SCAN relaxed 6 of them, and the lowest sound one was taken. Each denser cell starts from that site in a smaller repeat, with no new search, so it needn't be the lowest form at its coverage, and whether it would form wasn't calculated. Every cell was relaxed as a bicrystal with guests at one of its two boundaries, whose grains could part and slide, and then between perfect crystals as the clean one was. The guests are an ordered array, and not a random one. The dilute guest had no moment over 0.1 μB, so no cell has spin.", "tests": "On 15 ordered grain boundaries in 11 conductors, 25 Å of each crystal in the slab changed the resistance by at most 0.5%. Relaxing a region about 10 Å thicker around each of those boundaries changed its resistance by at most 2%. As a second code, SIESTA with TBtrans repeated 200 of our smaller ordered boundaries in PBEsol, on the same structures and by the same formula. Of those, 95 had a guest, and 183 were drawn at random. It gave no result on 2 more. Our DFT code's whole resistance differed from SIESTA's by a median 1.3%, and by at most 20%. In seven null tests, in which the guest was the host's own atom in a shaken supercell, the resistance came within 1.5% of the clean boundary's, and our margin for a real change is twice that. Without the refined run, what the guests add in the main method moved by a median 0.2% of the clean boundary's resistance, and by at most 3%, in 51 cells of 19 cases. A null test at copper's coherent twin was then 3.6% off, so without that run the margin is 7% at a boundary that reflects under a tenth.", "lab_check": "We found no usable measurement of what a known amount of an impurity adds to a boundary's resistance. On elemental metals' clean boundaries this method missed its lab check, as in earlier studies, since real polycrystals resisted up to several times as much.", "the_dilute_site": {"about": "In r²SCAN, PBEsol and RPBE, on r²SCAN's structures, scaled to each method's lattice, at a fixed length and at 0 K. A negative energy favours the boundary over the guest's lowest site in the bulk. In 20 tests, twice the area moved such an energy by about 0.04 eV on average (3 to 6% of the mean size), and by 0.2 eV at most. The lab check above isn't of these energies.", "sort": "an added atom", "distance_from_the_boundary's_plane_A": 0.04, "segregation_energy_eV": {"r²SCAN": -1.81, "PBEsol": -1.75, "RPBE": -1.66}}, "by_coverage": [{"guests_per_nm2": 1.24, "guests'_spacing_along_their_rows_and_between_those_A": [8.5, 9.5], "doubts": ["Some of these results are doubtful; see the notes after them."], "results": {"r²SCAN": {"specific_resistance_fOhm_m2": 0.349, "conductance_per_fOhm_m2": 1.293, "perfect_crystal's_ballistic_conductance_per_fOhm_m2": 2.35, "percent_of_channels_reflected": 45.1, "program's_estimate_of_the_k_sum's_error_in_the_conductance_percent": 0.8}, "PBEsol": {"specific_resistance_fOhm_m2": 0.355, "conductance_per_fOhm_m2": 1.278, "perfect_crystal's_ballistic_conductance_per_fOhm_m2": 2.34, "percent_of_channels_reflected": 45.3, "program's_estimate_of_the_k_sum's_error_in_the_conductance_percent": 0.8}, "LAK": {"specific_resistance_fOhm_m2": 0.344, "conductance_per_fOhm_m2": 1.306, "perfect_crystal's_ballistic_conductance_per_fOhm_m2": 2.37, "percent_of_channels_reflected": 44.9, "program's_estimate_of_the_k_sum's_error_in_the_conductance_percent": 0.9}}, "clean_boundary's_specific_resistance_fOhm_m2": {"r²SCAN": 0.309, "PBEsol": 0.317, "LAK": 0.302}, "added_resistance_fOhm_m2": {"r²SCAN": 0.04, "PBEsol": 0.037, "LAK": 0.042}, "added_as_percent_of_the_clean": {"r²SCAN": 13, "PBEsol": 12, "LAK": 14}, "agreement": "All 3 methods with a value have it raise the resistance, by 12% to 14%.", "in_r²SCAN": {"guest's_neighbours_within_1.25_times_its_shortest_bonds_A": {"Rh": [2.19, 2.19, 2.2, 2.2, 2.26, 2.26]}, "widening_over_the_clean_boundary_A": 0.15, "grains'_slide_from_the_start_A": 0.04, "largest_change_in_a_distance_under_3.5_A_from_the_start_A": 0.04, "guest's_Bader_charge_e": -0.29}, "notes_on_the_results": {"doubts": ["In r²SCAN and PBEsol and LAK this cell or the clean one lacks the second, refined self-consistent run, so their difference is less sure."]}}, {"guests_per_nm2": 3.1, "guests'_spacing_along_their_rows_and_between_those_A": [4.7, 6.9], "doubts": ["Some of these results are doubtful; see the notes after them."], "results": {"r²SCAN": {"specific_resistance_fOhm_m2": 0.441, "conductance_per_fOhm_m2": 1.155, "perfect_crystal's_ballistic_conductance_per_fOhm_m2": 2.36, "percent_of_channels_reflected": 50.9, "program's_estimate_of_the_k_sum's_error_in_the_conductance_percent": 0.8}, "PBEsol": {"specific_resistance_fOhm_m2": 0.447, "conductance_per_fOhm_m2": 1.144, "perfect_crystal's_ballistic_conductance_per_fOhm_m2": 2.34, "percent_of_channels_reflected": 51.1, "program's_estimate_of_the_k_sum's_error_in_the_conductance_percent": 0.8}, "LAK": {"specific_resistance_fOhm_m2": 0.434, "conductance_per_fOhm_m2": 1.168, "perfect_crystal's_ballistic_conductance_per_fOhm_m2": 2.37, "percent_of_channels_reflected": 50.7, "program's_estimate_of_the_k_sum's_error_in_the_conductance_percent": 0.7}}, "clean_boundary's_specific_resistance_fOhm_m2": {"r²SCAN": 0.309, "PBEsol": 0.317, "LAK": 0.302}, "added_resistance_fOhm_m2": {"r²SCAN": 0.132, "PBEsol": 0.13, "LAK": 0.133}, "added_as_percent_of_the_clean": {"r²SCAN": 43, "PBEsol": 41, "LAK": 44}, "agreement": "All 3 methods with a value have it raise the resistance, by 41% to 44%.", "in_r²SCAN": {"guest's_neighbours_within_1.25_times_its_shortest_bonds_A": {"Rh": [2.21, 2.23, 2.23, 2.23, 2.26, 2.27]}, "widening_over_the_clean_boundary_A": 0.36, "grains'_slide_from_the_start_A": 0.06, "largest_change_in_a_distance_under_3.5_A_from_the_start_A": 0.64, "guest's_Bader_charge_e": -0.3}, "notes_on_the_results": {"doubts": ["From its start at the searched site the grains slid by 0.1 Å, and neighbours' distances changed by up to 0.6 Å. So the boundary has changed its form, and the added resistance includes that.", "In r²SCAN and PBEsol and LAK this cell or the clean one lacks the second, refined self-consistent run, so their difference is less sure.", "In the transmission's longer slab r²SCAN leaves a force of 0.11 eV/Å on a relaxed atom."]}}, {"guests_per_nm2": 6.19, "guests'_spacing_along_their_rows_and_between_those_A": [3.8, 4.3], "doubts": ["Some of these results are doubtful; see the notes after them."], "results": {"r²SCAN": {"specific_resistance_fOhm_m2": 0.852, "conductance_per_fOhm_m2": 0.7831, "perfect_crystal's_ballistic_conductance_per_fOhm_m2": 2.36, "percent_of_channels_reflected": 66.7, "program's_estimate_of_the_k_sum's_error_in_the_conductance_percent": 0.8}, "PBEsol": {"specific_resistance_fOhm_m2": 0.846, "conductance_per_fOhm_m2": 0.7855, "perfect_crystal's_ballistic_conductance_per_fOhm_m2": 2.34, "percent_of_channels_reflected": 66.4, "program's_estimate_of_the_k_sum's_error_in_the_conductance_percent": 0.8}, "LAK": {"specific_resistance_fOhm_m2": 0.861, "conductance_per_fOhm_m2": 0.7801, "perfect_crystal's_ballistic_conductance_per_fOhm_m2": 2.38, "percent_of_channels_reflected": 67.2, "program's_estimate_of_the_k_sum's_error_in_the_conductance_percent": 0.9}}, "clean_boundary's_specific_resistance_fOhm_m2": {"r²SCAN": 0.309, "PBEsol": 0.317, "LAK": 0.302}, "added_resistance_fOhm_m2": {"r²SCAN": 0.544, "PBEsol": 0.528, "LAK": 0.559}, "added_as_percent_of_the_clean": {"r²SCAN": 176, "PBEsol": 167, "LAK": 185}, "agreement": "All 3 methods with a value have it raise the resistance, by 167% to 185%.", "in_r²SCAN": {"guest's_neighbours_within_1.25_times_its_shortest_bonds_A": {"Rh": [2.23, 2.25, 2.27, 2.28, 2.28]}, "widening_over_the_clean_boundary_A": 1.13, "grains'_slide_from_the_start_A": 0.87, "largest_change_in_a_distance_under_3.5_A_from_the_start_A": 1.46, "guest's_Bader_charge_e": -0.34}, "notes_on_the_results": {"doubts": ["From its start at the searched site the grains slid by 0.9 Å, and neighbours' distances changed by up to 1.5 Å. So the boundary has changed its form, and the added resistance includes that.", "In r²SCAN and PBEsol and LAK this cell or the clean one lacks the second, refined self-consistent run, so their difference is less sure.", "In the transmission's longer slab r²SCAN leaves a force of 0.11 eV/Å on a relaxed atom."]}}], "the_boundary": {"about": "In r²SCAN, for the clean boundary in the periodic bicrystal. A bond joins atoms within 3.24 Å. An atom is disturbed if its neighbours lie, as a root mean square, over a tenth of the shortest bond from their places in either grain.", "lattice_constants_A": [3.801, 3.801, 3.801], "energy_J_m2": 1.457, "excess_volume_A3_per_A2": 0.38, "repeat's_area_A2": 16.1, "the_boundary's_plane_is": "no mirror or glide plane", "disturbed_atoms_per_nm2": 31.0, "net_bonds_missing_per_nm2": 18.6, "shortest_distances_A": {"bicrystal": {"Rh–Rh": 2.37}, "bulk": {"Rh–Rh": 2.69}}}, "structure_at_6.19_guests_per_nm2": {"guest's_place_among_the_atoms_between_counted_from_0": 12, "repeat_in_the_plane_A": [[3.8006, 0.0, 0.0], [-1.9003, 4.2492, 0.0]], "lower_crystal": {"fills_the_heights_below_A": 3.131, "vectors_A": [[-3.8006, 0.0, 0.0], [-1.9003, -4.2492, 0.0], [-1.9003, -1.6997, 0.8498]], "atoms_A": [["Rh", 0.95, 3.308, 6.955]]}, "atoms_between_A": [["Rh", 0.95, 1.614, 3.554], ["Rh", 0.95, 4.161, 4.408], ["Rh", -0.95, 2.456, 5.247], ["Rh", 0.95, 0.761, 6.114], ["Rh", 0.95, 3.316, 6.936], ["Rh", 2.851, 1.616, 7.8], ["Rh", -0.95, 4.165, 8.676], ["Rh", 0.951, 2.469, 9.466], ["Rh", 2.851, 0.76, 10.344], ["Rh", -0.95, 3.279, 11.219], ["Rh", 0.95, 1.618, 12.011], ["Rh", 0.951, 4.104, 12.984], ["S", 0.951, 0.568, 14.02], ["Rh", 0.948, 2.438, 15.268], ["Rh", -0.953, 4.075, 16.126], ["Rh", 2.848, 1.592, 16.972], ["Rh", 0.948, 3.277, 17.812], ["Rh", 0.947, 0.732, 18.663], ["Rh", -0.953, 2.44, 19.517], ["Rh", 0.947, 4.136, 20.369], ["Rh", 0.947, 1.582, 21.219], ["Rh", -0.953, 3.277, 22.06], ["Rh", 2.848, 0.729, 22.91], ["Rh", 0.947, 2.434, 23.765]], "upper_crystal": {"fills_the_heights_above_A": 24.185, "vectors_A": [[3.8006, 0.0, 0.0], [1.9003, 4.2492, 0.0], [1.9003, 1.6997, 0.8498]], "atoms_A": [["Rh", 0.948, 1.577, 21.21]]}}, "run_times": ["r²SCAN relaxation between two leads, in our DFT code, 2 runs (39 to 40 atoms): 35 to 89 s each on 16 vCPUs (AMD EPYC).", "r²SCAN relaxation of a bicrystal and its third vector, in our DFT code (151 atoms): 378 s on 32 vCPUs (AMD EPYC).", "r²SCAN relaxation of a bicrystal and its third vector, in our DFT code (150 atoms): 17 s on one H200.", "r²SCAN relaxation between two leads, in our DFT code, 2 runs (79 to 196 atoms): 73 to 609 s each on 32 vCPUs (AMD EPYC).", "r²SCAN transmission in our DFT code (296 atoms): 434 s on one H100.", "PBEsol transmission in our DFT code (296 atoms): 361 s on one H100.", "LAK transmission in our DFT code (296 atoms): 539 s on one H100.", "r²SCAN transmission in our DFT code, 2 runs (59 to 60 atoms): 372 to 1,005 s each on 16 vCPUs (AMD EPYC, Intel Xeon).", "PBEsol transmission in our DFT code, 2 runs (59 to 60 atoms): 280 to 395 s each on 16 vCPUs (AMD EPYC).", "LAK transmission in our DFT code, 2 runs (59 to 60 atoms): 400 to 715 s each on 16 vCPUs (AMD EPYC).", "r²SCAN relaxation of a bicrystal and its third vector, in our DFT code, 4 runs (30 to 61 atoms): 33 to 129 s each on 16 vCPUs (AMD EPYC).", "r²SCAN transmission in our DFT code (119 atoms): 1,012 s on 32 vCPUs (AMD EPYC).", "PBEsol transmission in our DFT code (119 atoms): 824 s on 32 vCPUs (AMD EPYC).", "LAK transmission in our DFT code (119 atoms): 3,086 s on 32 vCPUs (Intel Xeon)."]}